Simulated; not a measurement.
{"formula": "BaLa4Cu4FeO13", "space_group": "P4/m", "property": "lattice thermal conductivity", "of": {"temperature_K": 300}, "method": {"name": "the phonons' Boltzmann equation with three-phonon, four-phonon and isotope scattering but none by electrons or spins, and wave-like tunnelling between branches, on forces from r²SCAN+U", "program": "The DFT code, phono3py 4.13 and FourPhonon 1.3, with our own scripts for the force constants", "known_error": "In our test on six metals, against the lattice's part in published calculations that have the electrons' scattering, three came within 15% and three were about 2 to 4 times too high, and four carbides and nitrides that we checked for their high values were 4 to 9 times too high."}, "notes": ["The crystal is taken as perfectly ordered, and any mixing of its elements on one kind of site, as in a solid solution, would usually lower the conductivity, and greatly if their masses differ widely.", "The conductivity is a mean over directions, for the perfect lattice as it is at 0 K, whether or not that survives to this temperature.", "The force constants were fitted to the forces in 32 randomly displaced supercells, without the long-range forces of Born charges, which need a gap.", "The forces are those of the antiferromagnetic state that was calculated, at 0 K. Heat that the spins carry is left out, and so is their scattering of phonons. That scattering would lower the lattice's part, above all where the spins are disordered.", "The strongest bonds set the cubic forces' share, which says little of a loosely held atom.", "The carriers' medians are weighted by the heat that each mode carries, and that of the free path needn't be the product of the other two. These medians follow whichever modes still carry the heat, so more scattering can raise them.", "Branches are counted from the lowest at each wavevector.", "The phonons' mesh has 275 wavevectors, and a listed mode's share of the heat is that of all its equivalent wavevectors together. The modes nearest Γ also stand for the longer waves that the mesh misses, so their shares, and those of the lowest frequencies, depend on the mesh.", "Tunnelling between branches is in the conductivity, and is left out of the shares of the heat and of the medians.", "The grains' walls are taken to scatter every phonon. The values by axis within one grain have the bulk crystal's tunnelling.", "An element's sites are numbered in the order in which the structure lists them.", "The heat capacity and the diffusivity too are the vibrations' alone.", "The supercells' electrons are smeared by 0.2 eV, which weakens any anomaly that comes from the Fermi surface.", "Wavevectors q are in the reciprocal axes of the conventional cell.", "The remaining notes are on the crystal's structure and ground state.", "r²SCAN+U can choose the wrong magnetic order, or give one to a crystal that really has none."], "caution": "Some of these results are doubtful; see the notes after them.", "values": {"conductivity_W_per_m_K": 2.7, "conductivity_by_axis_W_per_m_K": {"a": 2.1, "b": 2.1, "c": 3.9}, "isotopically_pure_conductivity_W_per_m_K": 2.7, "conductivity_in_100_nm_grains_W_per_m_K": 2.2, "conductivity_by_axis_within_one_100_nm_grain_W_per_m_K": {"a": 1.6, "b": 1.6, "c": 3.4}, "frequency_below_which_heat_is_carried_in_100_nm_grains_cm-1": {"50%": 69, "90%": 394}, "percent_of_heat_by_the_lowest_three_branches_in_100_nm_grains": 47, "lattice_thermal_diffusivity_mm2_per_s": 0.97, "isochoric_heat_capacity_MJ_per_m3_K": 2.77, "heat_carriers": {"median_free_path_nm": 13, "median_speed_km_per_s": 2.8, "median_lifetime_ps": 5.3, "percent_of_heat_capacity_that_carries_half_the_heat": 0.72}, "frequency_below_which_heat_is_carried_cm-1": {"50%": 56, "90%": 348}, "percent_of_heat_by_frequency_cm-1": {"0 to 50": 45, "50 to 100": 27, "100 to 150": 6, "150 to 200": 5, "200 to 250": 5, "250 to 300": 2, "300 to 350": 2, "350 to 400": 3, "400 to 450": 3, "over 450": 4}, "percent_of_heat_by_branch": {"1": 20, "2": 27, "3": 10, "4": 6, "5": 3, "6": 1, "7 to 69": 33}, "modes_that_carry_the_most_heat": [{"branch": 2, "at": "q = (1/5, 0, 0)", "equivalent_wavevectors": 4, "frequency_cm-1": 25, "speed_km_per_s": 3.1, "lifetime_ps": 44, "percent_of_heat": 7.6}, {"branch": 3, "at": "q = (1/5, 0, 0)", "equivalent_wavevectors": 4, "frequency_cm-1": 42, "speed_km_per_s": 5.1, "lifetime_ps": 11, "percent_of_heat": 5.1}, {"branch": 1, "at": "q = (1/5, 0, 0)", "equivalent_wavevectors": 4, "frequency_cm-1": 23, "speed_km_per_s": 3.2, "lifetime_ps": 22, "percent_of_heat": 4.1}, {"branch": 2, "at": "q = (1/5, 0, 1/11)", "equivalent_wavevectors": 8, "frequency_cm-1": 36, "speed_km_per_s": 3.1, "lifetime_ps": 13, "percent_of_heat": 3.9}, {"branch": 1, "at": "q = (0, 0, 1/11)", "equivalent_wavevectors": 2, "frequency_cm-1": 25, "speed_km_per_s": 3.1, "lifetime_ps": 40, "percent_of_heat": 3.5}, {"branch": 2, "at": "q = (0, 0, 1/11)", "equivalent_wavevectors": 2, "frequency_cm-1": 25, "speed_km_per_s": 3.1, "lifetime_ps": 40, "percent_of_heat": 3.5}, {"branch": 1, "at": "q = (1/5, 0, 1/11)", "equivalent_wavevectors": 8, "frequency_cm-1": 33, "speed_km_per_s": 3.0, "lifetime_ps": 12, "percent_of_heat": 3.2}, {"branch": 2, "at": "q = (1/5, 1/5, 0)", "equivalent_wavevectors": 4, "frequency_cm-1": 35, "speed_km_per_s": 2.9, "lifetime_ps": 23, "percent_of_heat": 3.0}], "heat_capacity_weighted_anharmonic_linewidth_percent_of_frequency": 3.9, "cubic_forces_at_classical_thermal_displacements_percent_of_harmonic": 17, "four_phonon_percent_of_heat_carrying_phonons_scattering": 7, "tunnelling_percent_of_conductivity": 21}, "structure": {"cell": {"a": 8.601, "c": 3.917}, "sites": [["Ba", "1a", 0, 0, 0], ["La", "4j", 0.2114, 0.3741, 0], ["Cu", "4k", 0.0883, 0.6686, 0.5], ["Fe", "1d", 0.5, 0.5, 0.5], ["O", "1c", 0.5, 0.5, 0], ["O", "4j", 0.0877, 0.6587, 0], ["O", "4k", 0.1056, 0.2342, 0.5], ["O", "4k", 0.2763, 0.5568, 0.5]], "relaxed_in": "r²SCAN+U (U = 2.5 eV on Fe)", "starting_structure": "a calculated one from the Open Quantum Materials Database"}, "ground_state": {"method": "r²SCAN+U", "program": "dft", "energy_above_hull_meV_per_atom": 0, "magnetic_order": "antiferromagnetic"}, "notes_on_the_results": {"notes": ["In r²SCAN+U the crystal has no gap, or one of under 0.1 eV. Heat that electrons carry, which is most of a good metal's, is left out, and so is their scattering of phonons. In our test, InAs, InSb and black phosphorus, whose calculated gaps are under 0.1 eV, came within 13% of their measured conductivities. Cu, TiC and θ-TaN came within 15% of the lattice's part in published calculations that have that scattering, but W was 4 times as high. Al was about 2 to 3.5 times as high as published even without it. TiN, HfN, TaC and NbC, which were checked for their high values, were 4 to 9 times as high as published lattice parts.", "The conductivity would be 7% higher without four-phonon scattering, and 1% lower in the relaxation-time approximation.", "Our own correction for the longest sound waves, which phono3py's mesh samples poorly, gives 14% of the conductivity.", "Tunnelling isn't calculated again for the mean values without four-phonon scattering, with one isotope of each element and in grains, but is held at 0.57 W/(m K).", "By the fitted force constants, the lowest optical mode at Γ is 55 cm⁻¹, moving the atoms mostly along c, with 88% of its kinetic energy on Ba; and the lowest mode of the waves that double the cell, at A, is 47 cm⁻¹, with 60% of its kinetic energy on O (23% on O4 and 18% on O2) and 31% on La.", "A separate calculation of its harmonic spectrum, by frozen waves, found no imaginary mode at its own wavevectors.", "The remaining notes are on the crystal's structure and ground state.", "The ground state's Fermi level lies about 0.3 eV below a gap of about 0.5 eV, with 2 holes between them for every 46 atoms.", "The crystal comes out as a metal with its U, which suits insulators: a U favours moments, and an order of charges or orbitals that would open a gap can be missed."]}, "run_times": {"this_property": ["Drawing of randomly displaced supercells: 5 s on 4 vCPUs (AMD EPYC).", "r²SCAN+U single point, 28 runs (spin-polarised): from 7.0 min (184 atoms, 12 k-points) to 27 min (230 atoms, 2×2×2 k-mesh) on 32 vCPUs, summing to 6.2 h.", "r²SCAN+U single point, 8 runs (spin-polarised): from 7.8 min (138 atoms, 16 k-points) to 19 min (138 atoms, 18 k-points) on 16 vCPUs (AMD EPYC), summing to 91 min.", "phono3py and FourPhonon, phonon Boltzmann transport with three-phonon scattering and randomly sampled four-phonon processes, after a fit of force constants to given forces (23 atoms, 275 three-phonon q-points): 4.0 min on 16 vCPUs (Intel Xeon).", "Together these used 223 vCPU-hours."]}}